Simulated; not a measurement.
{"formula": "Ta3NbV4O20", "space_group": "Pm", "property": "band gap", "method": {"name": "HSE06, without phonons or spin–orbit coupling, but for the values that name the coupling", "program": "dft", "known_error": "In our tests on 25 oxides of early transition metals to which it gave 2 to 4 eV, HSE06 missed the measured gap, mostly an edge of absorption, by 0.4 eV on average, and was usually too wide."}, "notes": ["The change that spin–orbit coupling makes to the gap is from HSE06 made self-consistent with it.", "Coordinates of k are in the reciprocal axes of the conventional cell."], "structure": {"cell": {"a": 6.975, "b": 5.552, "c": 11.898, "beta": 90.06}, "sites": [["Ta", "1a", 0, 0, 0], ["Ta", "1a", 0.1834, 0, 0.5006], ["Ta", "1b", 0.498, 0.5, 0.6179], ["Nb", "1b", 0.6863, 0.5, 0.1178], ["V", "1a", 0.3704, 0, 0.2138], ["V", "1a", 0.8108, 0, 0.7136], ["V", "1b", 0.3107, 0.5, 0.9049], ["V", "1b", 0.8698, 0.5, 0.4054], ["O", "1a", 0.0179, 0, 0.6369], ["O", "1a", 0.1627, 0, 0.1357], ["O", "1a", 0.3119, 0, 0.3552], ["O", "1a", 0.8668, 0, 0.8549], ["O", "1b", 0.3692, 0.5, 0.7643], ["O", "1b", 0.5161, 0.5, 0.9826], ["O", "1b", 0.6619, 0.5, 0.4818], ["O", "1b", 0.8139, 0.5, 0.264], ["O", "2c", 0.1815, 0.2503, 0.9351], ["O", "2c", 0.3401, 0.2501, 0.5598], ["O", "2c", 0.4982, 0.2486, 0.1834], ["O", "2c", 0.6828, 0.2496, 0.6825], ["O", "2c", 0.84, 0.2501, 0.0591], ["O", "2c", 0.9975, 0.2505, 0.4365]], "relaxed_in": "r²SCAN", "starting_structure": "a calculated one from the Materials Project"}, "values": {"band_gap_eV": 3.47, "gap_type": "indirect", "valence_top_at": "zone-boundary point k = (0.5, 0, −0.5)", "conduction_bottom_at": "Γ", "least_direct_gap_eV": 3.5, "least_direct_gap_at": "Γ", "band_gap_with_spin_orbit_eV": 3.46, "least_direct_gap_with_spin_orbit_eV": 3.49}, "ground_state": {"method": "r²SCAN", "program": "dft", "energy_above_hull_meV_per_atom": 0, "band_gap_eV": 2.49, "band_gap_with_spin_orbit_eV": 2.48, "magnetic_order": "none"}, "run_times": {"this_property": ["HSE06 single point with band energies, 2 runs (28 atoms): 18 s (8 k-points, bands at 1 k-point) and 54 s (24 k-points, bands at 5 k-points) on 16 vCPUs.", "HSE06+SOC single point with band energies (28 atoms, 8 k-points, bands at 1 k-point): 63 s on 32 vCPUs (AMD EPYC).", "Together these used 53 vCPU-minutes."]}}